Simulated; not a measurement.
{"formula": "CsIn2WF8", "space_group": "P-1", "property": "magnetic ordering temperature, exchange couplings and magnons", "method": {"name": "r²SCAN+U (U = 3 eV on W) fit to collinear orders' energies, with a classical Monte Carlo", "program": "The DFT code and UppASD 6.0.2", "known_error": "On oxides and fluorides with a U it was mostly too low, and came within a quarter of the measured ordering temperature for 7 of 9 in our first test but only 1 of 11 in a second, where it gave 0.1 to 2 times the measured one, and it was far too high for a ferromagnetic iodide."}, "notes": ["These values belong to the calculated collinear order, which may well not be the real one, and another order would have others.", "The couplings are from the energies of collinear orders, with the relaxed crystal held. 14 runs were made, in cells of up to 24 atoms. The k-meshes have 40 to 50 points.", "The Curie–Weiss temperature is much rougher than an ordering temperature, and can have the wrong sign where couplings compete.", "With the same couplings, quantum spins S would have mean-field and Curie–Weiss temperatures (S + 1)/S times as large as these classical ones.", "With a U the couplings and magnons may still be too strong. Classical spins order too low, which can hide that in the temperature.", "The values leave out spin–orbit coupling.", "The remaining notes are on the crystal's structure and ground state.", "The gap in r²SCAN+U may be too narrow, but a U on Mo or W can also open a gap in a crystal that is really a metal.", "The magnetic orders were compared without spin–orbit coupling, which is strong on W, and can change which is lowest.", "r²SCAN+U can choose the wrong magnetic order, or give one to a crystal that really has none."], "caution": "Some of these results are doubtful; see the notes after them.", "values": {"neel_temperature_K": null}, "structure": {"cell": {"a": 5.484, "b": 5.823, "c": 7.137, "alpha": 95.03, "beta": 96.73, "gamma": 91.8}, "sites": [["Cs", "1a", 0, 0, 0], ["In", "2i", 0.4789, 0.4962, 0.7346], ["W", "1b", 0, 0, 0.5], ["F", "2i", 0.1326, 0.2695, 0.6926], ["F", "2i", 0.152, 0.7622, 0.6483], ["F", "2i", 0.2909, 0.033, 0.3734], ["F", "2i", 0.4463, 0.7042, 0.0034]], "relaxed_in": "r²SCAN+U (U = 3 eV on W)", "starting_structure": "a calculated one from the Alexandria database"}, "ground_state": {"method": "r²SCAN+U", "program": "dft", "energy_above_hull_meV_per_atom": 213, "magnetic_order": "antiferromagnetic", "kind_of_order_is_decided_in_this_method": false}, "notes_on_the_results": {"notes": ["The fit is too poor for any of the figures below to be given as a value. Such a misfit comes from couplings of more than two spins, from orbitals that are filled differently in different orders, or from longer couplings than could be fitted.", "They are fitted to E = −Σ J e·e over pairs of unit vectors, so a positive J favours parallel spins. There are 6 couplings, out to 8.8 Å, which take in those of longer bonds. Of the couplings, 4 are too small to tell from none, and taken as none. The fit has no separate term for one bond within that reach, at 8.12 Å, so its coupling is either missing or taken in by others. The fit misses the energies by 5.7 meV per spin, where those energies span 64 meV per spin. The spins are W 2.0 μB, by the orders' net moments.", "The chief couplings in meV, each with the first atom's number of such neighbours and how their spins lie: W–W −17.0 (2 at 7.14 Å, opposed), +13.8 (2 at 7.87 Å, parallel).", "All of one atom's couplings add up to: W +61.6 meV. In such a sum each counts as positive where it favours this order. In the model, parallel spins lie 34 meV per spin above this order, with the structure held.", "In the model this order is stable against every small turn, so no spiral, canting or other order lies lower.", "In a classical Monte Carlo (UppASD) it orders at 100 K, against 238 K in mean field. In one direction its order has next to no stiffness, since its layers or chains are hardly coupled or since couplings cancel, and a lone layer or chain of such spins never quite orders. So the Monte Carlo's figure is only an estimate: the temperature at which the order spreads across the finite sample that was simulated, or across one of its layers. Whether and where the real crystal orders would depend on its anisotropy and on quantum fluctuations, which are left out. The Curie–Weiss temperature is −25 K for these classical spins.", "Magnons, by UppASD's linear spin-wave theory without anisotropy: their band is 91 meV wide, and long waves travel at 40 km/s in the fastest direction. The long waves' speed in the slowest direction couldn't be settled.", "The remaining notes are on the crystal's structure and ground state.", "Started from a learned potential's guess instead, DFT relaxes the crystal into another form, with space group P-1 and 21.35 Å³ per atom, which is 14 meV per atom lower, and which the energy above the hull doesn't count.", "The lowest calculated mixture of competing phases rests on the fitted energy of W, with which that metal's compounds are usually off by 0.1 eV for each of its atoms, and seldom by over 0.3. Alloys and other metal-rich compounds of W are left out in r²SCAN+U, and one of them might lower the mixture."]}, "run_times": {"this_property": ["r²SCAN+U single point, 14 runs (24 atoms, spin-polarised): from 17 s (45 k-points) to 58 s (48 k-points) on 16 vCPUs (Intel Xeon), summing to 7.7 min.", "UppASD, classical Heisenberg Monte Carlo temperature scan with the model's ground state and spin waves (2 spins and 4 couplings per cell, supercells of some thousands of spins): 30 s on 16 vCPUs (Intel Xeon).", "Together these used 2.2 vCPU-hours."]}}